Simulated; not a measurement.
{"formula": "CuCdGaS3", "space_group": "Cm", "property": "electronic permittivity and Born charges", "method": {"name": "HSE06 perturbation theory, with the ions held, on the structure from r²SCAN", "program": "dft", "known_error": "In our tests of HSE06 on 19 crystals without moments, the electronic permittivity was typically 2% from the measured one, and at worst 35% too low."}, "notes": ["The indices and the reflectance, at normal incidence, hold well below the gap and above the vibrations, and the polarisability is by Clausius and Mossotti's relation. A single permittivity is a mean over directions, and the single index and the reflectance follow from the mean electronic permittivity. The principal indices are listed lowest first, and the birefringence is their spread.", "Tensors have x along a and y in the plane of a and b, and a Born tensor is that of the atom at its site's listed position, with a row for each direction of the field. An element's sites are numbered in the structure's order.", "The structure's stability wasn't tested in HSE06.", "The remaining notes are on the crystal's structure and ground state.", "r²SCAN puts Cu's and Ag's filled d levels too high, so such a compound's gap is typically 0.6 to 1.1 eV too narrow, and can close."], "caution": "Some of these results are doubtful; see the notes after them.", "values": {"electronic_permittivity": 6.08, "refractive_index": 2.47, "principal_refractive_indices": [2.436, 2.47, 2.491], "birefringence": 0.054, "reflectance_below_the_gap": 0.179, "electronic_polarisability_Å3_per_formula_unit": 18.6, "electronic_permittivity_tensor": [[6.1, 0, 0], [0, 5.94, 0], [0, 0, 6.2]], "born_charges_e": [{"site": "Cu", "mean": 0.79, "tensor": [[0.77, 0, -0.07], [0, 0.79, 0], [0.08, 0, 0.8]]}, {"site": "Cd", "mean": 2.22, "tensor": [[2.3, 0, -0.22], [0, 2.05, 0], [0.08, 0, 2.3]]}, {"site": "Ga", "mean": 2.71, "tensor": [[2.68, 0, 0.25], [0, 2.99, 0], [0.01, 0, 2.46]]}, {"site": "S1", "mean": -2.04, "tensor": [[-1.32, 0, -0.07], [0, -2.67, 0], [-0.16, 0, -2.13]]}, {"site": "S2", "mean": -1.72, "tensor": [[-2.07, 0, -0.29], [0, -1.24, 0], [-0.33, 0, -1.84]]}, {"site": "S3", "mean": -1.95, "tensor": [[-2.36, 0, 0.4], [0, -1.92, 0], [0.32, 0, -1.58]]}]}, "structure": {"cell": {"a": 12.859, "b": 3.847, "c": 5.548, "beta": 115.39}, "sites": [["Cu", "2a", 0, 0, 0], ["Cd", "2a", 0.3315, 0, 0.3166], ["Ga", "2a", 0.6579, 0, 0.6318], ["S", "2a", 0.1497, 0, 0.87], ["S", "2a", 0.5075, 0, 0.2279], ["S", "2a", 0.8307, 0, 0.6121]], "relaxed_in": "r²SCAN", "starting_structure": "a calculated one, made by putting other elements into a structure from the Materials Project or the Crystallography Open Database and relaxing it with the learned potential PET-OMat"}, "ground_state": {"method": "r²SCAN", "program": "dft", "energy_above_hull_meV_per_atom": 28, "magnetic_order": "none"}, "notes_on_the_results": {"notes": ["Where the gap without exact exchange is narrow or closed, as it is here, HSE06's electronic permittivity can be far off."]}, "run_times": {"this_property": ["HSE06 single point (6 atoms, 64 k-points): 19 s on 16 vCPUs (AMD EPYC).", "HSE06 DFPT permittivity and Born charges with their ground state (6 atoms, 64 k-points): 13 min on 16 vCPUs (AMD EPYC).", "HSE06 DFPT permittivity and Born charges with their ground state (6 atoms, 243 k-points, 400-point k-mesh for the field's response in a reduced basis, 1,792-point k-mesh for the sum of the electric susceptibility, 18-point k-mesh for the exact exchange in that response): 48 min on 32 vCPUs (Intel Xeon).", "Together these used 29 vCPU-hours."]}}